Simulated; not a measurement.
{"formula": "CmPd3", "space_group": "Pm-3m", "property": "orbital make-up of the electronic states", "method": {"name": "r²SCAN, with Löwdin's projections of the states", "program": "our DFT code", "known_error": "In our tests on 61 crystals, our DFT code and VASP agreed within 0.05 eV on a centre and 1 point on a share nine times in ten, but another choice of orbitals often changes a share by 10 to 60% of itself, and typically moves a centre by 0.1 eV, or by 0.3 for an early metal's d and 0.7 for a metal's p."}, "notes": ["Our DFT code projects the states on free atoms' orbitals, made orthogonal by Löwdin's method, and our own script averages over energy, so counts and shares are approximate.", "A shell's centre is the mean energy of the middle 80% of its filled states, over all its element's atoms, and its marks are the means around their 10% and 90% points. Its count includes its share of the bonds, so a formally empty shell has one too.", "Energies are from the Fermi level, and states are counted down to −12 eV, or −17 for Cm 6d. A shell may have gaps between its marks, so its centre is a mean and needn't be a level. Weight in a distant band can pull a mark far out, and the centre too.", "In reality the 5f states of Cm are much changed by spin–orbit coupling and by correlation, which are left out, so their figures are only a rough guide.", "Densities of states are of both spins, and are converged to about 5%, except beside narrow peaks and in dips. Those at the Fermi level are averaged over about 0.1 eV, so beside a steep edge they take in its tail.", "The d shell of Cm is wide enough to take in part of the neighbours' states, so its weight in the filled states and at the Fermi level can be too high.", "The remaining notes are on the crystal's structure and ground state.", "Nearly all the compounds of Cm from which the hull is built are copies of like elements' compounds, so a missing competing phase is likelier than usual.", "r²SCAN can choose the wrong magnetic order in a metal."], "caution": "Some of these results are doubtful; see the notes after them.", "values": {"filled_shells": {"Cm 6d": {"electrons_per_atom": 2.1, "centre_eV": -2.84, "lower_mark_eV": -4.4, "upper_mark_eV": -0.7}, "Cm 5f": {"electrons_per_atom": 7.2, "centre_eV": -2.6, "lower_mark_eV": -3.4, "upper_mark_eV": -1.7}, "Pd 4d": {"electrons_per_atom": 9.3, "centre_eV": -2.52, "lower_mark_eV": -4.1, "upper_mark_eV": -1.0}}, "states_at_the_fermi_level_per_eV_per_atom": 0.25, "mean_states_per_eV_per_atom_in_ranges_from_the_fermi_level": {"−1.5 to 0 eV": 1.24, "−0.3 to 0 eV": 0.42, "0 to 0.3 eV": 0.25, "0 to 1.5 eV": 0.14}, "shares_at_the_fermi_level_percent": {"Cm 6d": 32, "Pd 4d": 24, "Cm 5f": 4, "the rest": 40}, "states_at_the_fermi_level_per_eV_per_atom_of_its_element": {"Cm 6d": 0.31, "Cm 5f": 0.038, "Pd 4d": 0.08}}, "structure": {"cell": {"a": 4.139}, "sites": [["Cm", "1a", 0, 0, 0], ["Pd", "3c", 0, 0.5, 0.5]], "relaxed_in": "r²SCAN", "starting_structure": "a measured one from the Crystallography Open Database"}, "ground_state": {"method": "r²SCAN", "program": "our DFT code", "energy_above_hull_meV_per_atom": 0, "magnetic_order": "antiferromagnetic"}, "notes_on_the_results": {"notes": ["Within 1.5 eV of the Fermi level the density of states, per eV and atom and averaged over about 0.1 eV, is highest (2.46) at the lower end of that range. Within 1.5 eV of the Fermi level it is lowest (0.064) at the upper end of that range.", "The rest of the states lies in shells that aren't named, such as most elements' outer s, or in no orbital, as between the atoms. At the Fermi level it is so large that the named shells are a poor description. Most metals' empty p shells aren't projected on, so their neighbours' counts and shares take in part of that weight."]}, "run_times": {"this_property": ["Our DFT code, r²SCAN single point with density of states (8 atoms, 324 k-points, 1,936-point k-mesh for the density of states, spin-polarised): 35 s on 16 vCPUs (AMD EPYC)."]}}